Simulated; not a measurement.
{"series": "Films of PtBi (space group P6_3/mmc) with diffuse faces", "what_changes": "the face and the current's direction", "about": "These values are gathered from the members' own records, and the series may have further members that aren't given here. A pair of members is compared in the methods that have both. The methods disagree on it if two put it in opposite orders, each by more than any stated margin, and it's otherwise too close to tell if one is within that margin. Signs are counted likewise. A percentage is null where the mean size is within the margin. Agreement between methods doesn't show that they're right.", "quantities": [{"quantity": "the resistivity at 10 nm and 295 K, in µΩ cm", "methods_and_checks": ["Plane-wave PAW DFT, on perfect crystals, each at its functional's own 0 K lattice. Each film or square line is a flawless single crystal at 295 K, with the bulk's bands, and with walls that are assumed to scatter every electron diffusely. Grain boundaries, liners, surface states and confinement are left out, so the narrowest widths only show that model's limit. It's solved in the relaxation-time approximation, in which each state takes the transport time of the nearest patch of the Fermi surface in the bulk's full Boltzmann solution for scattering by phonons. A mean is over 192 evenly spread orientations, as for long grains in series. This model passed its lab check on elemental metals' films. With diffuse faces the main method differed from 16 measured rises in resistivity of thin single-crystal films, of 6 elemental metals and nearly all from one laboratory, by 39% on average (12 too low), where our limit for passing is 50%, and gave about half of the one magnet's. It differed from 12 less certain values by a factor of 1.5 on average. An earlier study of this model missed a stricter limit on more films. Lines are unchecked. No compound has a firm check. The indices count a conventional cell whose a, b and c are 4.38, 4.38 and 5.54 Å."], "members": [{"member": "(0001), with the current along [11-20]", "r²SCAN": 15.5, "PBEsol": 14.7, "RPBE": 16.4, "r²SCAN with spin–orbit coupling": 19.3}, {"member": "(0001), with the current at right angles to [11-20]", "r²SCAN": 15.5, "PBEsol": 14.7, "RPBE": 16.4, "r²SCAN with spin–orbit coupling": 19.3}, {"member": "(10-10), with the current along [-12-10]", "r²SCAN": 14.3, "PBEsol": 13.6, "RPBE": 15.2, "r²SCAN with spin–orbit coupling": 18.1}, {"member": "(10-10), with the current at right angles to [-12-10]", "r²SCAN": 21.4, "PBEsol": 20.6, "RPBE": 23.1, "r²SCAN with spin–orbit coupling": 26.9}, {"member": "(11-20), with the current along [0001]", "r²SCAN": 22.6, "PBEsol": 21.8, "RPBE": 24.3, "r²SCAN with spin–orbit coupling": 27.9}, {"member": "(11-20), with the current at right angles to [0001]", "r²SCAN": 15.1, "PBEsol": 14.4, "RPBE": 16.1, "r²SCAN with spin–orbit coupling": 19.2}, {"member": "(10-11), with the current along [-12-10]", "r²SCAN": 15.1, "PBEsol": 14.3, "RPBE": 16.0, "r²SCAN with spin–orbit coupling": 18.9}, {"member": "(10-11), with the current at right angles to [-12-10]", "r²SCAN": 18.1, "PBEsol": 17.5, "RPBE": 19.5, "r²SCAN with spin–orbit coupling": 23.3}], "agreement": {"margin": 0.2, "all methods": {"on_each_member's_sign": {"agree": 8, "disagree": 0}, "on_each_pair's_order": {"agree": 24, "disagree": 0, "too_close_to_tell": 4}}, "PBEsol against r²SCAN": {"on_each_member's_sign": {"agree": 8, "disagree": 0}, "on_each_pair's_order": {"agree": 26, "disagree": 0, "too_close_to_tell": 2}, "mean_difference": -0.75, "mean_absolute_difference_as_percent_of_the_mean_size": 4.4, "mean_absolute_difference_in_changes_between_members_as_percent_of_their_mean_size": 2.2}, "RPBE against r²SCAN": {"on_each_member's_sign": {"agree": 8, "disagree": 0}, "on_each_pair's_order": {"agree": 26, "disagree": 0, "too_close_to_tell": 2}, "mean_difference": 1.17, "mean_absolute_difference_as_percent_of_the_mean_size": 6.8, "mean_absolute_difference_in_changes_between_members_as_percent_of_their_mean_size": 11.4}, "r²SCAN with spin–orbit coupling against r²SCAN": {"on_each_member's_sign": {"agree": 8, "disagree": 0}, "on_each_pair's_order": {"agree": 24, "disagree": 0, "too_close_to_tell": 4}, "mean_difference": 4.41, "mean_absolute_difference_as_percent_of_the_mean_size": 25.7, "mean_absolute_difference_in_changes_between_members_as_percent_of_their_mean_size": 24.2}}}]}